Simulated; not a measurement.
{"material": "amorphous As₂₉Se₃₈Te₃₃", "family": "selector and phase-change alloys", "design": {"base": "As", "second": "Se", "second_percent": 38, "third": "Te", "third_percent": 33, "fourth": null, "fourth_percent": 0}, "nominal_atomic_percent": {"As": 29.0, "Se": 38.0, "Te": 33.0}, "method": "One cell of this glass, which learned potentials quenched from the melt and DFT then relaxed. One cell's values scatter about the glass's. The melts were cooled under a load, which was chosen to bring six trial glasses near their measured densities. So fast a quench leaves more disorder than a real glass has, and the composition may really crystallise or unmix. VASP then calculated the cells in r²SCAN+rVV10 at one k-point, without spin. A cell counts as relaxed if no force is over 0.15 eV/Å. A learned potential proposes how the ions follow a strain or a field, and directions in which it slides are pinned. That can leave one cell's modulus a fifth too high. The moduli are Voigt's averages, an upper bound. Neighbours are counted within 0.4 Å of the sum of their covalent radii but not across four-membered rings, and their means are over the atoms. The mean bond length averages each kind of bond's median. The formation energy is from the elements' crystals and molecules, whose runs had their own cutoff and k-meshes, with no correction. The electrons' responses are plain r²SCAN's. The spectrum is of independent electrons on a finer mesh, with the empty bands raised by HSE06's shift. Tauc's line is fitted where α is 100,000 to 400,000 per cm. The index is at 1550 nm, from that spectrum alone. The index leaves out the defects' absorption, below the Tauc gap or under 0.25 eV in r²SCAN. A nearly gapless cell's index can be a fifth from the others'.", "check_against_measurements": {"summary": "Against measurements on chalcogenide films and glasses, this method's mean error, and its root-mean-square error in a change, were: density 3% low and 4% (32 cases, and 1 with no value); Young's modulus 14% low and 20% (32 cases); index 7% high and 11% (18 cases); dielectric constant κ 4% high and 24% (8 cases, and 2 with no value); Tauc gap 22% low and 29% (27 cases). Over amorphous materials of all sorts, they were 1% high and 2% for 50 bond lengths, and 1% high and 13% for 53 coordination numbers. Between like materials the Tauc gap did no better than predicting no change. There were too few cases to judge dielectric constant κ. No formation energy or thermal conductivity was compared.", "properties": {"density": {"bar": "met", "least_change_taken_as_resolved": "10%"}, "Young's modulus": {"bar": "missed, with an error in a change of 20%, against a bar of 13% and 44% for predicting no change", "least_change_taken_as_resolved": "22%"}, "refractive index": {"bar": "missed, with an error in a change of 11%, against a bar of 3.5% and 22% for predicting no change", "least_change_taken_as_resolved": "13%"}, "mean bond length": {"bar": "missed, with an error in a change of 2.7% among films, against a bar of 2% and 22% for predicting no change", "least_change_taken_as_resolved": "4%"}, "mean coordination number": {"bar": "missed, with an error in a change of 13% (15% among films), against a bar of 10% and 69% for predicting no change", "least_change_taken_as_resolved": "17%"}}, "failed": {"Tauc gap, between like materials": "an error in a change of 29%, against a bar of 9% and 24% for predicting no change"}}, "atoms_in_the_cell": {"As": 30, "Se": 39, "Te": 34}, "density_g_per_cm3": 4.841, "youngs_modulus_gpa": 12.73, "mean_coordination": 2.35, "mean_bond_length_angstrom": 2.538, "formation_energy_ev_per_atom": 0.036, "refractive_index": 3.327, "tauc_gap_ev": 1.019, "bulk_modulus_gpa": 12.754, "shear_modulus_gpa": 4.773, "electronic_dielectric_constant": 10.699, "hse06_gap_between_levels_at_gamma_ev": 1.365, "failures": [], "structure_from_the_learned_potential": {"cubic_cell_side_angstrom": 14.759, "positions_angstrom": {"As": [[7.584, 3.402, 8.242], [13.61, 13.183, 5.239], [2.201, 13.27, 13.675], [10.015, 1.264, 7.147], [5.582, 8.768, 2.664], [7.601, 7.196, 10.948], [9.708, 14.129, 10.1], [9.131, 8.053, 2.008], [5.174, 8.434, 13.622], [1.245, 3.175, 13.564], [12.962, 4.149, 14.416], [3.123, 3.182, 4.153], [5.408, 11.482, 5.516], [12.883, 0.06, 8.372], [11.17, 3.334, 3.072], [9.707, 13.627, 4.069], [13.598, 12.796, 14.603], [8.575, 10.319, 4.913], [8.474, 9.923, 13.293], [9.543, 2.087, 0.304], [1.74, 5.363, 2.612], [8.209, 5.803, 7.621], [11.197, 2.47, 11.637], [6.491, 8.336, 6.364], [3.507, 13.079, 5.523], [14.234, 6.588, 8.732], [3.44, 5.353, 0.737], [4.076, 5.101, 5.457], [9.282, 4.549, 14.724], [2.711, 5.852, 9.554]], "Se": [[8.048, 12.648, 10.981], [3.928, 8.924, 0.884], [11.152, 0.457, 5.17], [0.831, 6.891, 10.691], [9.065, 2.282, 2.668], [10.828, 5.304, 1.666], [7.08, 4.892, 11.347], [8.278, 2.48, 6.025], [8.693, 7.539, 13.126], [3.126, 6.799, 4.015], [1.458, 5.859, 7.493], [6.089, 6.804, 8.15], [11.247, 9.309, 2.011], [0.273, 14.676, 13.982], [1.598, 2.379, 5.805], [11.959, 1.995, 0.305], [3.094, 8.703, 12.403], [0.028, 14.207, 7.1], [0.153, 3.17, 0.964], [1.865, 5.53, 13.616], [14.0, 3.639, 12.275], [1.971, 11.595, 6.713], [8.642, 14.215, 7.922], [4.499, 9.617, 6.795], [9.438, 8.094, 4.408], [10.58, 11.639, 5.19], [5.307, 3.336, 7.852], [3.59, 2.918, 0.815], [5.074, 12.227, 9.785], [4.506, 10.894, 3.37], [2.184, 3.47, 9.784], [6.138, 10.441, 12.809], [14.366, 8.717, 7.547], [11.394, 3.591, 9.47], [8.279, 9.773, 7.248], [7.538, 9.873, 1.679], [9.471, 6.473, 9.585], [10.688, 4.626, 12.684], [11.237, 13.681, 2.204]], "Te": [[2.159, 14.695, 10.29], [13.334, 5.417, 5.53], [3.89, 9.115, 9.965], [14.252, 2.367, 4.369], [14.523, 14.63, 3.228], [5.935, 0.062, 13.734], [11.851, 9.049, 7.401], [13.237, 7.874, 13.372], [11.67, 10.004, 14.384], [8.742, 1.463, 11.394], [6.577, 5.002, 4.563], [5.061, 0.037, 9.893], [10.69, 4.528, 5.428], [14.045, 7.854, 4.368], [5.497, 13.054, 1.086], [2.868, 13.746, 1.43], [6.575, 5.709, 1.959], [0.051, 7.254, 1.804], [0.549, 11.223, 4.606], [2.56, 11.754, 9.984], [11.573, 13.537, 13.002], [4.923, 1.275, 4.094], [11.833, 11.601, 8.469], [4.663, 0.496, 6.772], [13.476, 10.99, 10.673], [6.096, 2.522, 0.216], [9.75, 12.811, 0.257], [13.547, 2.631, 8.53], [3.883, 2.753, 11.569], [12.257, 8.303, 10.825], [0.617, 11.11, 13.633], [9.352, 10.407, 10.84], [4.671, 5.302, 12.285], [13.927, 14.108, 10.729]]}}, "structure_relaxed_by_dft": {"cubic_cell_side_angstrom": 14.911, "positions_angstrom": {"As": [[7.867, 3.778, 8.649], [13.67, 13.593, 5.268], [2.233, 13.056, 13.813], [9.97, 1.197, 7.397], [5.656, 8.555, 2.64], [7.605, 6.966, 11.41], [10.105, 14.106, 10.155], [9.139, 7.765, 2.775], [5.559, 8.422, 13.669], [1.008, 3.507, 13.327], [12.805, 4.174, 14.182], [3.332, 3.179, 4.169], [5.208, 11.422, 5.233], [12.957, 0.258, 8.375], [11.219, 3.35, 2.7], [9.941, 13.759, 4.15], [13.876, 12.488, 0.012], [8.871, 10.642, 5.065], [8.874, 9.982, 13.145], [9.556, 1.863, 14.787], [1.716, 5.219, 2.562], [8.45, 6.151, 7.86], [11.418, 2.516, 11.384], [6.547, 8.768, 6.431], [3.165, 12.878, 5.192], [14.333, 6.816, 9.155], [3.386, 5.17, 0.687], [4.104, 5.156, 5.509], [9.207, 4.346, 14.433], [2.785, 6.296, 9.638]], "Se": [[8.564, 12.738, 11.379], [4.132, 8.556, 0.692], [11.042, 0.683, 5.266], [1.023, 7.479, 10.824], [9.249, 2.055, 2.302], [10.731, 5.204, 1.181], [7.329, 4.603, 11.776], [8.177, 2.555, 6.551], [9.002, 7.589, 13.321], [3.13, 6.689, 3.939], [1.332, 6.119, 7.694], [6.266, 7.102, 8.162], [11.329, 8.792, 2.545], [0.225, 14.365, 13.957], [1.553, 2.697, 5.678], [11.953, 1.825, 14.517], [3.52, 8.818, 12.392], [14.888, 14.553, 7.109], [14.875, 3.25, 0.511], [2.023, 5.712, 13.638], [13.992, 4.111, 12.014], [1.785, 11.643, 6.731], [8.824, 14.109, 8.075], [4.416, 9.81, 6.853], [9.578, 8.339, 5.119], [10.888, 11.908, 5.448], [5.471, 3.922, 8.386], [3.399, 2.718, 0.686], [5.336, 13.445, 10.996], [4.393, 10.55, 3.147], [2.054, 3.985, 9.769], [6.538, 10.59, 13.572], [14.244, 8.736, 7.673], [11.396, 3.812, 9.257], [8.057, 10.463, 7.349], [7.765, 9.531, 1.869], [9.488, 6.994, 9.88], [10.678, 4.61, 12.457], [11.587, 13.815, 2.374]], "Te": [[1.756, 0.426, 10.063], [13.317, 5.27, 5.423], [4.36, 9.841, 10.193], [14.646, 2.216, 3.95], [0.306, 14.528, 3.356], [5.488, 0.116, 13.045], [11.802, 9.345, 7.938], [13.438, 7.738, 13.785], [11.798, 9.712, 0.227], [9.04, 1.354, 11.331], [6.634, 5.168, 4.716], [5.317, 1.662, 9.625], [10.662, 4.746, 4.879], [14.316, 7.666, 4.431], [5.71, 13.645, 0.501], [3.089, 13.698, 1.33], [6.51, 5.156, 1.988], [0.194, 7.247, 1.832], [14.775, 11.178, 5.154], [3.092, 12.327, 10.353], [11.89, 12.485, 13.153], [5.043, 1.174, 4.617], [12.176, 11.907, 8.865], [4.093, 14.735, 6.813], [13.864, 11.237, 11.063], [5.951, 2.531, 1.291], [10.129, 12.632, 0.584], [13.448, 2.839, 8.1], [3.426, 2.634, 11.539], [12.589, 8.617, 11.31], [0.774, 10.791, 13.979], [8.929, 10.281, 10.54], [4.828, 5.104, 12.492], [14.074, 14.75, 10.779]]}}, "run_times": ["melt and quench on a learned NEP in LAMMPS, and an anneal on PET-MAD-S 1.6, 6 runs (97 to 103 atoms): 1,449 to 1,577 s each on 4 vCPUs (AMD EPYC).", "r²SCAN+rVV10 relaxation in VASP, 6 runs (97 to 103 atoms): 755 to 2,921 s each on 16 vCPUs (AMD EPYC, Intel Xeon).", "r²SCAN response to a field in VASP, with no result, 2 runs: 61 to 77 s each on 16 vCPUs (AMD EPYC, Intel Xeon).", "r²SCAN+rVV10 elastic constants in VASP, 6 runs (97 to 103 atoms): 700 to 1,772 s each on 16 vCPUs (AMD EPYC, Intel Xeon).", "HSE06 levels in VASP, 4 runs (97 to 103 atoms): 189 to 343 s each on 16 vCPUs (AMD EPYC).", "r²SCAN optical spectrum in VASP, 4 runs (97 to 103 atoms): 361 to 1,058 s each on 16 vCPUs (AMD EPYC, Intel Xeon).", "r²SCAN response to a field in VASP, 2 runs (103 atoms): 3,994 to 15,721 s each on 16 vCPUs (AMD EPYC).", "r²SCAN+rVV10 force constants in VASP (103 atoms): 855 s on 16 vCPUs (AMD EPYC)."]}